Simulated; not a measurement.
{"formula": "Sr2Cu2ZrS5", "space_group": "C2/m", "property": "surface energy and band edges", "of": {"face": "(1 0 -1)", "termination": "Cu, with S at 0.57 Å beneath it as cut"}, "method": {"name": "r²SCAN on a slab, with HSE06 for the band edges that are marked so", "program": "dft", "known_error": "In our tests on ten faces, ionisation energies were on average 0.4 eV off in HSE06 and 0.8 in r²SCAN, and up to 1.1 and 1.7 too low (MgO), and seven faces' affinities 0.3 and 0.4 eV off on average, and up to 0.9 and 1.2; the surface energy is untested."}, "notes": ["The cut breaks 12.7 Sr–S (3.27 to 3.54 Å) and 4.2 Cu–S (2.31 Å) bonds per nm², for the two new faces together.", "The slab is bare and stoichiometric. A learned potential (PET-OMat) chose its cut and starting positions, from which r²SCAN relaxed it, with its middle held. A reconstruction may have been missed.", "The remaining notes are on the crystal's structure and ground state.", "r²SCAN puts Cu's and Ag's filled d levels too high, so such a compound's gap is typically 0.6 to 1.1 eV too narrow, and can close."], "structure": {"cell": {"a": 13.078, "b": 3.877, "c": 9.118, "beta": 116.47}, "sites": [["Sr", "4i", 0.1741, 0, 0.7021], ["Cu", "4i", 0.4444, 0, 0.7079], ["Zr", "2a", 0, 0, 0], ["S", "2d", 0, 0.5, 0.5], ["S", "4i", 0.1536, 0, 0.3011], ["S", "4i", 0.385, 0, 0.057]], "relaxed_in": "r²SCAN", "starting_structure": "a calculated one, made by putting other elements into a structure from the Materials Project or the Crystallography Open Database and relaxing it with the learned potential PET-OMat", "slab": {"atoms": 50, "thickness_A": 21.9, "surface_cell": {"a": 3.88, "b": 12.16, "gamma": 90.0}}}, "values": {"surface_energy_J_per_m2": 0.35, "ionisation_energy_eV": 4.72, "electron_affinity_eV": 4.43, "ionisation_energy_hse06_eV": 5.24, "electron_affinity_hse06_eV": 4.33, "gap_at_face_eV": 0.29, "tensile_surface_stress_averaged_over_directions_N_per_m": 0.2, "outer_atoms_move_out_from_slab_middle_A": {"Cu": -0.32}}, "ground_state": {"method": "r²SCAN", "program": "dft", "energy_above_hull_meV_per_atom": 0, "magnetic_order": "none"}, "run_times": {"this_property": ["The learned potential PET-OMat, first guess at the structure, which DFT may not use (10 atoms): 11 s on 4 vCPUs (AMD EPYC).", "The learned potential PET-OMat, screening and relaxations of candidate slabs, 3 runs (at most 128 atoms): from 59 s (1 face) to 4.6 min (15 faces) on 16 vCPUs (AMD EPYC), summing to 7.1 min.", "r²SCAN relaxation in a fixed cell, 7 runs (cell with vacuum): from 22 s (30 atoms, 12 k-points, 5 steps) to 96 s (90 atoms, 12 k-points, 5 steps) on 16 vCPUs (AMD EPYC), summing to 5.9 min.", "r²SCAN single point, 9 runs: from 11 s (40 atoms, 4 k-points, cell with vacuum) to 2.0 min (90 atoms, 30 k-points, cell with vacuum) on 16 vCPUs (AMD EPYC), summing to 6.4 min.", "r²SCAN single point, 4 runs: from 14 s (10 atoms, 192 k-points) to 39 s (30 atoms, 10 k-points, cell with vacuum) on 4 vCPUs (AMD EPYC), summing to 1.7 min.", "r²SCAN single point with band energies, 3 runs (cell with vacuum): from 58 s (50 atoms, 24 k-points, bands at 21 k-points) to 3.6 min (90 atoms, 30 k-points, bands at 14 k-points) on 16 vCPUs (AMD EPYC), summing to 6.1 min.", "r²SCAN single point with band energies, 2 runs (10 atoms, bands at 1 k-point): 11 s (81 k-points) and 13 s (108 k-points) on 4 vCPUs (AMD EPYC).", "HSE06 single point with band energies (10 atoms, 81 k-points, bands at 3 k-points): 17 s on 16 vCPUs (AMD EPYC).", "HSE06 single point (10 atoms, 81 k-points): 57 s on 16 vCPUs (AMD EPYC).", "HSE06 single point, 3 runs (cell with vacuum): from 75 s (40 atoms, 4 k-points) to 3.7 min (60 atoms, 6 k-points) on 16 vCPUs (AMD EPYC), summing to 6.5 min.", "Together these used 9.0 vCPU-hours.", "These runs were for 3 cuts of its faces together."]}}